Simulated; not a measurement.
{"formula": "Zr2FeAg", "space_group": "P4/mmm", "property": "orbital make-up of the electronic states", "method": {"name": "r²SCAN, with Löwdin's projections of the states", "program": "our DFT code", "known_error": "In our tests on 61 crystals, our DFT code and VASP agreed within 0.05 eV on a centre and 1 point on a share nine times in ten, but another choice of orbitals often changes a share by 10 to 60% of itself, and typically moves a centre by 0.1 eV, or by 0.3 for an early metal's d and 0.7 for a metal's p."}, "notes": ["Our DFT code projects the states on free atoms' orbitals, made orthogonal by Löwdin's method, and our own script averages over energy, so counts and shares are approximate.", "A shell's centre is the mean energy of the middle 80% of its filled states, over all its element's atoms, and its marks are the means around their 10% and 90% points. Its count includes its share of the bonds, so a formally empty shell has one too.", "Energies are from the Fermi level, and states are counted down to −12 eV, or −17 for Zr 4d. A shell may have gaps between its marks, so its centre is a mean and needn't be a level. Weight in a distant band can pull a mark far out, and the centre too.", "Densities of states are of both spins, and are converged to about 5%, except beside narrow peaks and in dips. Those at the Fermi level are averaged over about 0.1 eV, so beside a steep edge they take in its tail.", "The rest of the states lies in shells that aren't named, such as most elements' outer s, or in no orbital, as between the atoms. Most metals' empty p shells aren't projected on, so their neighbours' counts and shares take in part of that weight.", "The remaining notes are on the crystal's structure and ground state.", "r²SCAN puts the magnetic metals Cr, Fe and Co too low in energy beside many of their compounds, so one that has been made can seem unstable, most of all where that element is among its competing phases.", "r²SCAN can give a metal moments that are too large, or that the real one lacks, and can choose the wrong order."], "structure": {"cell": {"a": 3.236, "c": 7.049}, "sites": [["Zr", "2g", 0, 0, 0.2208], ["Fe", "1c", 0.5, 0.5, 0], ["Ag", "1d", 0.5, 0.5, 0.5]], "relaxed_in": "r²SCAN", "starting_structure": "a calculated one from the Alexandria database"}, "values": {"filled_shells": {"Zr 4d": {"electrons_per_atom": 3.1, "centre_eV": -2.02, "lower_mark_eV": -4.5, "upper_mark_eV": -0.4}, "Fe 3d": {"electrons_per_atom": 6.8, "centre_eV": -1.97, "lower_mark_eV": -3.2, "upper_mark_eV": -0.7}, "Ag 4d": {"electrons_per_atom": 9.7, "centre_eV": -5.38, "lower_mark_eV": -5.9, "upper_mark_eV": -4.4}}, "states_at_the_fermi_level_per_eV_per_atom": 0.84, "mean_states_per_eV_per_atom_in_ranges_from_the_fermi_level": {"−1.5 to 0 eV": 0.88, "−0.3 to 0 eV": 0.85, "0 to 0.3 eV": 0.84, "0 to 1.5 eV": 0.82}, "shares_at_the_fermi_level_percent": {"Zr 4d": 59, "Fe 3d": 17, "Ag 4d": 3, "the rest": 21}, "states_at_the_fermi_level_per_eV_per_atom_of_its_element": {"Zr 4d": 0.99, "Fe 3d": 0.58, "Ag 4d": 0.093}}, "ground_state": {"method": "r²SCAN", "program": "our DFT code", "energy_above_hull_meV_per_atom": 95, "magnetic_order": "antiferromagnetic"}, "notes_on_the_results": {"notes": ["Within 1.5 eV of the Fermi level the density of states, per eV and atom and averaged over about 0.1 eV, is highest (1.32) at −1.05 eV. It stays above half of that from −2.93 to +1.08 eV, which reaches beyond those 1.5 eV. Within 1.5 eV of the Fermi level it is lowest (0.55) at +1.30 eV."]}, "run_times": {"this_property": ["Our DFT code, r²SCAN single point with density of states (8 atoms, 363 k-points, 2,000-point k-mesh for the density of states, spin-polarised): 25 s on 16 vCPUs (AMD EPYC)."]}}